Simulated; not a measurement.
{"formula": "Lu2Si2O7", "space_group": "C2/m", "property": "point defect", "of": {"defect": "Ho on Lu's site"}, "method": {"name": "HSE06 supercell at one k-point, with the atoms relaxed from where r²SCAN left them after a search in PBEsol, and corrected for its size, with r²SCAN's changes of energy in a larger supercell of 132 atoms, with the 4f electrons of Ho held in the core, as many as Ho³⁺ has", "program": "VASP 6.6.1, with our DFT code for the band gap and the permittivities, and pydefect 0.10.1 for the correction", "known_error": "This sort of defect wasn't checked systematically, but donors' levels deeper than 0.1 eV were 0.3 eV from measured ones on average, and anion vacancies' 0.5 eV; any level at which the 4f shell of Ho gains or loses an electron is missing, and so is any charge that needs one; those tests had no larger supercell and no relaxation in the hybrid."}, "notes": ["Charges from +2 to −2 were calculated, in a supercell of 66 atoms whose images lie 9.5 Å apart. There, at one mean-value k-point, away from Γ, VASP relaxed 25 defect structures with PBEsol, and then, with r²SCAN, the best at each charge that the defect held. A relaxation stops, often at its first step in the second functional, once it is predicted to gain under 4 meV more in the first or 8 meV in the second, and that gain is counted. One that runs out of steps may have up to 50 meV left. The size correction (after Kumagai and Oba) uses a static permittivity of 7.8 to 9.3 by axis.", "An electron that might trap itself beside it wasn't sought.", "The remaining notes are on the crystal's structure and ground state.", "The gap in r²SCAN is typically 20 to 30% too narrow, by our tests."], "caution": "Some of these results are doubtful; see the notes after them.", "values": {"stable_charges": null, "transition_levels": null}, "structure": {"cell": {"a": 6.758, "b": 8.831, "c": 4.727, "beta": 102.09}, "sites": [["Lu", "4g", 0, 0.3076, 0], ["Si", "4i", 0.22, 0, 0.4113], ["O", "2c", 0, 0, 0.5], ["O", "4i", 0.3846, 0, 0.7153], ["O", "8j", 0.2362, 0.1515, 0.2197]], "relaxed_in": "r²SCAN", "starting_structure": "a measured one from the Crystallography Open Database"}, "ground_state": {"method": "r²SCAN", "program": "our DFT code", "energy_above_hull_meV_per_atom": 0, "magnetic_order": "none"}, "notes_on_the_results": {"notes": ["VASP then relaxed the perfect cell and three of the defect's structures in HSE06, on the same lattice. The perfect cell's atoms moved by up to 0.01 Å, which gained 0.01 eV, and the defect's structures were given the same moves beforehand. The valence-band top is the perfect cell's highest level, moved by r²SCAN's step from its k-point to the true top, and the gap of 6.5 eV is HSE06's by our DFT code.", "With r²SCAN, VASP also relaxed the states that are stable or nearly so in a larger supercell, of 132 atoms whose images lie 12.6 Å apart, and corrected them likewise. That changed their energies by −0.02 eV at +1 and 0.00 eV at 0. HSE06 wasn't run in that cell, and its energies at those charges are given the same changes.", "Its levels in HSE06 aren't settled, since the study in r²SCAN, with self-interaction taken out, traps a hole on it, and the hybrid binds it less than that study does, and by under 0.6 eV if at all, starting from a structure from that study.", "Counting from the valence-band top, the study from r²SCAN's energies, in the same gap, has (+1/0) at 0.86 eV. That study's energy at a charge of +1 isn't plain r²SCAN's, whose self-interaction tends to spread a carrier. The trapped hole's energy is taken from its orbital, as calculated in the same structure without that carrier. Not all of that study's levels are settled.", "These further numbers aren't settled. By HSE06's own states, at +2, +1 and 0, (+1/0) lies 0.31 eV above the valence-band top."]}, "run_times": {"this_property": ["Our DFT code, r²SCAN single point (11 atoms, 75 k-points): 6 s on 4 vCPUs (Intel Xeon 6975P-C).", "Our DFT code, HSE06 single point with band energies (11 atoms, 36 k-points, bands at 4 k-points): 41 s on 16 vCPUs (AMD EPYC).", "Our DFT code, r²SCAN single point with band energies (11 atoms, 144 k-points, bands at 4 k-points): 12 s on 4 vCPUs (AMD EPYC).", "Our DFT code, r²SCAN DFPT Γ-point phonons, permittivity and Born charges with their ground state (11 atoms, 75 k-points, further k-points of its own for the field's response): 27 s on 16 vCPUs (AMD EPYC).", "pydefect, finite-size charge corrections, 31 runs: 2 to 3 s each on 4 vCPUs, summing to 76 s.", "Its runs, timed or not, include those on the perfect crystal, and the semilocal search for the defect's structures."]}}